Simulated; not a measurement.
{"series": "Ru(C6H6)* → Ru(cyclo[CCHCHCHCHCH])* + H* (C6H6 is benzene, C6H6) on CsCl-type RuSi(110)", "what_changes": "the layer that covers the face", "about": "These values are gathered from the members' own records, and the series may have further members that aren't given here. A pair of members is compared in the methods that have both. The methods disagree on it if two put it in opposite orders, each by more than any stated margin, and it's otherwise too close to tell if one is within that margin. Signs are counted likewise. A percentage is null where the mean size is within the margin. Agreement between methods doesn't show that they're right.", "quantities": [{"quantity": "the top above the reactants, in eV", "methods_and_checks": ["Plane-wave PAW DFT. rev-vdW-DF2 made the structures and vibrations, from starts that learned potentials proposed, and r²SCAN+rVV10, optB88-vdW and RPBE are single points on those structures. optB88-vdW is close kin to rev-vdW-DF2, so their agreement shows little. RPBE has no dispersion, so it binds large fragments too weakly, to the slab and to each other. A star marks what is adsorbed. Energies are electronic, with no zero-point energy unless they say so. PET-MAD ran with D3 dispersion. A covered cell keeps its whole layer, and no barrier to getting through that is counted. Against 15 barriers of small molecules on Ru, Rh, Ir and NiAl, derived from measurements (three are those of functionals that match molecular beams, one of them RPBE), the mean absolute error was 0.41 eV (46% of the mean size) in rev-vdW-DF2, 0.50 (55%) in r²SCAN+rVV10, 0.35 (39%) in optB88-vdW and 0.16 (18%) in RPBE. On average rev-vdW-DF2 put the 7 from the gas 0.56 eV (77%) too low, the 5 splittings on the surface 0.29 eV (31%) too low and the 3 recombinations 0.28 eV (22%) too high. In rev-vdW-DF2, 29 differences between them of over 0.2 eV (0.87 on average) were 58% off, and 86% had the right sign. So rev-vdW-DF2 missed our pass mark (0.2 eV and 25%, with differences under 50% off and 85% right in sign). RPBE met it. Trends between faces are barely tested. No measured case had a halogen, a precursor or a large ligand, or was on Mo or a silicide. That check is of clean faces. Among spectators only two values were checked, water's binding among O on Ru and CO's barrier to burning among O on Rh (with 0.44 of a layer, against the measured 0.5), and the mean absolute error was 0.18 eV (20% of the mean size) in rev-vdW-DF2, 0.33 (37%) in r²SCAN+rVV10, 0.18 (21%) in optB88-vdW and 0.27 (30%) in RPBE. These are too few for a pass."], "members": [{"member": "none", "rev-vdW-DF2": 1.7, "r²SCAN+rVV10": 1.88, "optB88-vdW": 1.78, "RPBE": 2.01}, {"member": "Si*, 14 in the cell, or 14.4 a nm²", "note": "Its own record lists doubts.", "rev-vdW-DF2": 1.79, "r²SCAN+rVV10": 1.77, "optB88-vdW": 1.9, "RPBE": 2.0}], "agreement": {"margin": 0.05, "all methods but RPBE": {"on_each_member's_sign": {"agree": 2, "disagree": 0}, "on_each_pair's_order": {"agree": 0, "disagree": 1}}, "all methods": {"on_each_member's_sign": {"agree": 2, "disagree": 0}, "on_each_pair's_order": {"agree": 0, "disagree": 1}}, "r²SCAN+rVV10 against rev-vdW-DF2": {"on_each_member's_sign": {"agree": 2, "disagree": 0}, "on_each_pair's_order": {"agree": 0, "disagree": 1}, "mean_difference": 0.08, "mean_absolute_difference_as_percent_of_the_mean_size": 5.7, "mean_absolute_difference_in_changes_between_members_as_percent_of_their_mean_size": 222.2}, "optB88-vdW against rev-vdW-DF2": {"on_each_member's_sign": {"agree": 2, "disagree": 0}, "on_each_pair's_order": {"agree": 1, "disagree": 0}, "mean_difference": 0.095, "mean_absolute_difference_as_percent_of_the_mean_size": 5.4, "mean_absolute_difference_in_changes_between_members_as_percent_of_their_mean_size": 33.3}, "RPBE against rev-vdW-DF2": {"on_each_member's_sign": {"agree": 2, "disagree": 0}, "on_each_pair's_order": {"agree": 0, "disagree": 0, "too_close_to_tell": 1}, "mean_difference": 0.26, "mean_absolute_difference_as_percent_of_the_mean_size": 14.9, "mean_absolute_difference_in_changes_between_members_as_percent_of_their_mean_size": 111.1}}}]}